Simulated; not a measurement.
{"series": "Li on Pb's site in different crystals", "what_changes": "the host, in order of its band gap", "about": "These values are gathered from the members' own records, and the series may have further members that aren't given here. A pair of members is compared in the methods that have both. The methods disagree on it if two put it in opposite orders, each by more than any stated margin, and it's otherwise too close to tell if one is within that margin. Signs are counted likewise. A percentage is null where the mean size is within the margin. Agreement between methods doesn't show that they're right.", "quantities": [{"quantity": "the donor level, at which it stops being positive, in eV below the conduction-band bottom", "methods_and_checks": ["Each member is one guest atom in a supercell at one k-point, corrected for the cell's size, and usually by a larger cell in r²SCAN, which in narrow gaps has four. With VASP its structures were searched for in PBEsol and relaxed in r²SCAN, with rVV10 where that is named. The hybrids HSE06 and DD-RSH-CAM, in our DFT code, start mainly from those and from each other's, and r²SCAN's levels are set against HSE06's band edges, so the three aren't independent. Spin–orbit coupling is left out. Where an element has several sites, members may be on different ones. A value that isn't settled is left out, and the members' own records have further doubts. On 104 measured levels r²SCAN was 14% of the gap off on average, which passed our mark. It missed on 3d metals on a site and in Ge. On 105 measured levels HSE06 was 13% of the gap off on average, which passed our mark. It missed on 3d metals on a site, on interstitials and in Ge. On 98 measured levels DD-RSH-CAM was 16% of the gap off on average, which passed our mark. It missed on 3d metals on a site, on interstitials, in Ge, on single acceptors, on interstitial hydrogen and on 3d metals. The tests of the method as it's run here weren't blind: the calculation, and our rules for which values count, were refined after results on those cases had been seen, though nothing was fitted to them. In earlier blind tests against measurement, all three passed our mark on hydrogen and missed it on single donors, and r²SCAN passed it on 3d metals and missed it on single acceptors. A level in the gap is never negative, so the tally of signs says nothing here."], "members": [{"member": "PbSe (Fm-3m)", "note": "None was found in each method."}, {"member": "PbS (Fm-3m)", "note": "None was found in each method."}, {"member": "PbTiO3 (P4mm)", "note": "It is (+1/−1) in DD-RSH-CAM. It rests on an O–O bond that is hardly bound to the guest, if at all, in DD-RSH-CAM. None was found in r²SCAN and HSE06.", "DD-RSH-CAM": 3.85}, {"member": "PbZrO3 (Pbam)", "note": "It is (+1/−1) in r²SCAN. It is (+3/−1) in HSE06 and DD-RSH-CAM. The host is probably unstable at 0 K.", "r²SCAN": 3.39, "HSE06": 3.41, "DD-RSH-CAM": 3.63}]}, {"quantity": "the acceptor level, at which it turns negative, in eV above the valence-band top", "methods_and_checks": ["Each member is one guest atom in a supercell at one k-point, corrected for the cell's size, and usually by a larger cell in r²SCAN, which in narrow gaps has four. With VASP its structures were searched for in PBEsol and relaxed in r²SCAN, with rVV10 where that is named. The hybrids HSE06 and DD-RSH-CAM, in our DFT code, start mainly from those and from each other's, and r²SCAN's levels are set against HSE06's band edges, so the three aren't independent. Spin–orbit coupling is left out. Where an element has several sites, members may be on different ones. A value that isn't settled is left out, and the members' own records have further doubts. On 104 measured levels r²SCAN was 14% of the gap off on average, which passed our mark. It missed on 3d metals on a site and in Ge. On 105 measured levels HSE06 was 13% of the gap off on average, which passed our mark. It missed on 3d metals on a site, on interstitials and in Ge. On 98 measured levels DD-RSH-CAM was 16% of the gap off on average, which passed our mark. It missed on 3d metals on a site, on interstitials, in Ge, on single acceptors, on interstitial hydrogen and on 3d metals. The tests of the method as it's run here weren't blind: the calculation, and our rules for which values count, were refined after results on those cases had been seen, though nothing was fitted to them. In earlier blind tests against measurement, all three passed our mark on hydrogen and missed it on single donors, and r²SCAN passed it on 3d metals and missed it on single acceptors. A level in the gap is never negative, so the tally of signs says nothing here."], "members": [{"member": "PbSe (Fm-3m)", "note": "A hydrogen-like model gives it in each method.", "r²SCAN+rVV10": 0.0, "HSE06": 0.0, "DD-RSH-CAM": 0.0}, {"member": "PbS (Fm-3m)", "note": "A hydrogen-like model gives it in each method.", "r²SCAN+rVV10": 0.0, "HSE06": 0.0, "DD-RSH-CAM": 0.0}, {"member": "PbTiO3 (P4mm)", "note": "It is (+1/−1) in DD-RSH-CAM. A hydrogen-like model gives it in r²SCAN and HSE06. It rests on an O–O bond that is hardly bound to the guest, if at all, in DD-RSH-CAM.", "r²SCAN": 0.01, "HSE06": 0.0, "DD-RSH-CAM": 0.01}, {"member": "PbZrO3 (Pbam)", "note": "It is (+1/−1) in r²SCAN. It is (+3/−1) in HSE06 and DD-RSH-CAM. The host is probably unstable at 0 K.", "r²SCAN": 0.46, "HSE06": 0.52, "DD-RSH-CAM": 0.8}], "agreement": {"margin": 0.05, "all methods": {"on_each_member's_sign": {"agree": 1, "disagree": 0, "too_close_to_tell": 3}, "on_each_pair's_order": {"agree": 3, "disagree": 0, "too_close_to_tell": 3}}, "DD-RSH-CAM against HSE06": {"on_each_member's_sign": {"agree": 1, "disagree": 0, "too_close_to_tell": 3}, "on_each_pair's_order": {"agree": 3, "disagree": 0, "too_close_to_tell": 3}, "mean_difference": 0.0725, "mean_absolute_difference_as_percent_of_the_mean_size": 55.8, "mean_absolute_difference_in_changes_between_members_as_percent_of_their_mean_size": 54.5}, "r²SCAN+rVV10 against HSE06": {"on_each_member's_sign": {"agree": 0, "disagree": 0, "too_close_to_tell": 2}, "on_each_pair's_order": {"agree": 0, "disagree": 0, "too_close_to_tell": 1}, "mean_difference": 0.0, "mean_absolute_difference_as_percent_of_the_mean_size": null, "mean_absolute_difference_in_changes_between_members_as_percent_of_their_mean_size": null}, "r²SCAN against HSE06": {"on_each_member's_sign": {"agree": 1, "disagree": 0, "too_close_to_tell": 1}, "on_each_pair's_order": {"agree": 1, "disagree": 0}, "mean_difference": -0.025, "mean_absolute_difference_as_percent_of_the_mean_size": 13.5, "mean_absolute_difference_in_changes_between_members_as_percent_of_their_mean_size": 13.5}}}, {"quantity": "formation energy from the elements at 0 K, with the Fermi level in mid-gap, in eV", "methods_and_checks": ["The guest comes from its element at 0 K, and any atom that it replaces returns to its own, so no compound limits their chemical potentials. The Fermi level is in the middle of HSE06's gap, and each method has its own lowest charge there. The elements have r²SCAN's structures and magnetic orders in each method, but for weak moments and moves worth under 0.05 eV, and any change that r²SCAN found in a larger supercell is added in each. Unless it's noted otherwise, the r²SCAN and rev-vdW-DF2 values are VASP's, shifted by our DFT code's difference from it on single points in r²SCAN. The HSE06 value comes from the same code and supercells as its levels, with no dispersion forces. The rev-vdW-DF2 value comes from single points in VASP on r²SCAN's structures and spins, at each charge within 0.5 eV of the lowest in r²SCAN. HSE06's and rev-vdW-DF2's formation energies haven't been checked against measurements."], "members": [{"member": "PbSe (Fm-3m)", "r²SCAN+rVV10": -0.88, "HSE06": -0.95, "rev-vdW-DF2": -0.91}, {"member": "PbS (Fm-3m)", "r²SCAN+rVV10": -1.02, "HSE06": -1.15, "rev-vdW-DF2": -1.07}, {"member": "PbTiO3 (P4mm)", "r²SCAN": -1.26, "HSE06": -1.57, "rev-vdW-DF2": -1.27}, {"member": "PbZrO3 (Pbam)", "note": "The host is probably unstable at 0 K.", "r²SCAN": -1.2, "HSE06": -1.5, "rev-vdW-DF2": -1.19}], "agreement": {"margin": 0.1, "all methods": {"on_each_member's_sign": {"agree": 4, "disagree": 0}, "on_each_pair's_order": {"agree": 5, "disagree": 0, "too_close_to_tell": 1}}, "rev-vdW-DF2 against HSE06": {"on_each_member's_sign": {"agree": 4, "disagree": 0}, "on_each_pair's_order": {"agree": 5, "disagree": 0, "too_close_to_tell": 1}, "mean_difference": 0.182, "mean_absolute_difference_as_percent_of_the_mean_size": 14.1, "mean_absolute_difference_in_changes_between_members_as_percent_of_their_mean_size": 46.6}, "r²SCAN+rVV10 against HSE06": {"on_each_member's_sign": {"agree": 2, "disagree": 0}, "on_each_pair's_order": {"agree": 1, "disagree": 0}, "mean_difference": 0.1, "mean_absolute_difference_as_percent_of_the_mean_size": 9.5, "mean_absolute_difference_in_changes_between_members_as_percent_of_their_mean_size": 30.0}, "r²SCAN against HSE06": {"on_each_member's_sign": {"agree": 2, "disagree": 0}, "on_each_pair's_order": {"agree": 0, "disagree": 0, "too_close_to_tell": 1}, "mean_difference": 0.305, "mean_absolute_difference_as_percent_of_the_mean_size": 19.9, "mean_absolute_difference_in_changes_between_members_as_percent_of_their_mean_size": null}}}]}